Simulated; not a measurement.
{"formula": "C15H13NO2", "space_group": "P-1", "property": "spin–orbit splittings at the band edges", "method": {"name": "r²SCAN with spin–orbit coupling", "program": "dft", "known_error": "In our tests on 11 semiconductors with no atom heavier than tellurium, r²SCAN's split-off energies were typically 5% under the measured ones (in Carrier and Wei, arXiv:cond-mat/0403409), while its gaps are usually too narrow, and its spin splittings have had only one test against measurement (Sakano et al., arXiv:1205.3005)."}, "notes": ["The bands, and so the gap, were made self-consistent with spin–orbit coupling, with no atom moved.", "The crystal has an inversion, which with time reversal keeps every level twofold, so no band's spins are split.", "Coordinates of k are in the reciprocal axes of the conventional cell."], "caution": "The crystal's structure or ground state is in some doubt; see the notes after the results.", "structure": {"cell": {"a": 6.922, "b": 7.393, "c": 12.025, "alpha": 98.32, "beta": 99.36, "gamma": 110.57}, "sites": [["C", "2i", 0.0086, 0.1884, 0.2042], ["C", "2i", 0.0008, 0.9812, 0.7561], ["C", "2i", 0.076, 0.0274, 0.36], ["C", "2i", 0.0914, 0.3679, 0.2829], ["C", "2i", 0.1613, 0.2075, 0.437], ["C", "2i", 0.1694, 0.3823, 0.4008], ["C", "2i", 0.2543, 0.5742, 0.4791], ["C", "2i", 0.316, 0.6494, 0.0691], ["C", "2i", 0.3288, 0.6093, 0.5943], ["C", "2i", 0.4091, 0.8407, 0.157], ["C", "2i", 0.4162, 0.7986, 0.6753], ["C", "2i", 0.4148, 0.0178, 0.1272], ["C", "2i", 0.4247, 0.9772, 0.6449], ["C", "2i", 0.4913, 0.8473, 0.2727], ["C", "2i", 0.4979, 0.8055, 0.7911], ["H", "2i", 0.0481, 0.822, 0.8867], ["H", "2i", 0.0931, 0.5004, 0.2538], ["H", "2i", 0.0678, 0.8924, 0.3873], ["H", "2i", 0.1544, 0.5625, 0.0746], ["H", "2i", 0.2238, 0.2136, 0.5267], ["H", "2i", 0.2553, 0.6968, 0.4388], ["H", "2i", 0.3076, 0.673, -0.0187], ["H", "2i", 0.3249, 0.4852, 0.634], ["H", "2i", 0.3498, 0.0177, 0.0388], ["H", "2i", 0.3626, 0.9778, 0.5562], ["H", "2i", 0.4075, 0.5572, 0.0819], ["H", "2i", 0.4925, 0.6691, 0.8166], ["H", "2i", 0.4898, 0.7112, 0.2973], ["O", "2i", 0.1238, 0.3217, 0.796], ["O", "2i", 0.1421, 0.1767, 0.9396], ["N", "2i", 0.0942, 0.1715, 0.8358]], "relaxed_in": "r²SCAN+rVV10", "starting_structure": "a measured one from the Crystallography Open Database"}, "values": {"r²SCAN_gap_without_the_coupling_eV": 1.62, "r²SCAN_gap_with_the_coupling_eV": 1.62, "valence_top_at": "Γ", "conduction_bottom_at": "zone-boundary point k = (0, 0.5, 0)", "valence_spin_splitting_meV": 0, "valence_spin_splitting_coefficient_α_eV_Å": 0, "conduction_spin_splitting_meV": 0, "conduction_spin_splitting_coefficient_α_eV_Å": 0}, "ground_state": {"method": "r²SCAN+rVV10", "program": "dft", "energy_above_hull_meV_per_atom": 277, "magnetic_order": "none"}, "notes_on_the_results": {"notes": ["Without the coupling, neither edge is a threefold level that lies clear of the other bands, so no split-off energy is given.", "The remaining notes are on the crystal's structure and ground state.", "Its volume ends 8% smaller than in the measured structure from which it began. The calculation leaves out thermal and zero-point expansion.", "In our tests on crystals of molecules, so narrow a gap in r²SCAN+rVV10 was typically 25 to 40% narrower than HSE06's, which may itself be too narrow."]}, "run_times": {"this_property": ["r²SCAN single point, 2 runs (62 atoms): 5 s (18 k-points) and 35 s (90 k-points) on 16 vCPUs.", "r²SCAN single point with band energies, 3 runs (62 atoms, 18 k-points): from 6 s (bands at 15 k-points) to 16 s (bands at 109 k-points) on 16 vCPUs (AMD EPYC), summing to 30 s.", "r²SCAN+SOC single point with band energies (62 atoms, 18 k-points, with a search for the band edges over many further k-points): 15 s on 16 vCPUs (AMD EPYC).", "Together these used 23 vCPU-minutes."]}}